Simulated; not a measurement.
{"formula": "Sc2Fe5C4", "space_group": "Fmmm", "property": "magnetic ground state among collinear orders", "method": {"name": "r²SCAN", "program": "dft", "known_error": "On metals of V to Ni other than oxides and halides in our tests, it told rightly whether a magnet has a net moment or is an antiferromagnet in 82 of 96, made strong magnets' net moments 14% too large on average, and gave moments to 13 of 22 that have no magnetic order. Its competing phases and elements may have used any of our builds. Put on one zero, their energies agreed within 0.13 meV per atom in nine of ten, but about one magnetic run in fifty ended in another state."}, "notes": ["The moments are spins alone, and a site's is that within a sphere whose radius is about 0.4 of its atom's shortest bond.", "A label such as Fe1 counts that element's sites, in the structure's order.", "Moments that are too large can reverse the polarisation's sign, as they do in iron.", "r²SCAN puts the magnetic metals Cr, Fe and Co too low in energy beside many of their compounds, so one that has been made can seem unstable, most of all where that element is among its competing phases.", "In our tests r²SCAN made most magnetic metals' net moments too large, a few by over half. A weak moment can be several times too large, and even a large one may not be real."], "caution": "Some of these results are doubtful; see the notes after them.", "values": {"magnetic_order": "ferrimagnetic", "kind_of_order_is_decided_in_this_method": false, "net_moment_μB_per_formula_unit": 3.7, "magnetisation_T": 0.38, "site_moments_μB": {"Sc": -0.17, "Fe1": 1.48, "Fe2": 2.02, "Fe3": -0.53}, "spin_polarisation_at_fermi_level_percent": -7, "list_of_orders": [{"order": "parallel spins on Fe1 and Fe2 with Fe3 opposed", "energy_meV_per_magnetic_atom": 0}, {"order": "spins opposed in none of the Fe2–Fe2 pairs at 2.39 Å, all of the Fe1–Fe2 pairs at 2.64 Å and none of the Fe2–Fe2 pairs at 4.99 Å", "energy_meV_per_magnetic_atom": 12.5}, {"order": "spins opposed in none of the Fe2–Fe2 pairs at 2.39 Å, none of the Fe1–Fe2 pairs at 2.64 Å and all of the Fe2–Fe2 pairs at 4.99 Å", "energy_meV_per_magnetic_atom": 13.2}, {"order": "spins opposed in all of the Fe2–Fe2 pairs at 2.39 Å, half of the Fe1–Fe2 pairs at 2.64 Å and all of the Fe2–Fe2 pairs at 4.99 Å", "energy_meV_per_magnetic_atom": 35}]}, "structure": {"cell": {"a": 4.783, "b": 9.418, "c": 9.988}, "sites": [["Sc", "8i", 0, 0, 0.3456], ["Fe", "4a", 0, 0, 0], ["Fe", "8e", 0.25, 0.25, 0], ["Fe", "8f", 0.25, 0.25, 0.25], ["C", "16m", 0, 0.1492, 0.1391]], "relaxed_in": "r²SCAN", "starting_structure": "a calculated one from the Open Quantum Materials Database"}, "ground_state": {"method": "r²SCAN", "program": "dft", "energy_above_hull_meV_per_atom": 192}, "notes_on_the_results": {"notes": ["By their coarse meshes of k-points, the list's energies can be several meV off.", "The polarisation is averaged over about 0.1 eV, and is negative since it favours the minority spin.", "The magnetic order is undecided, since the lowest states are too close to rank with confidence. One of them has a net moment of 0.6 μB per formula unit, and the values are for another. Spins are parallel out to 2.39 Å, and opposed in all of the Fe2–Fe3 pairs at 2.50 Å and in none of the Fe1–Fe2 pairs at 2.64 Å.", "This is the lowest state found from 29 collinear starts. The list's distances and energies, per Fe, are from rougher runs with fewer k-points, on one structure close to the final one. With the two compared states relaxed and with the full k-points, the best other state whose large spins aren't parallel lies 2.5 meV per Fe higher. The list leaves out further states, from +37 up.", "The best other state has relaxed into a structure that differs from the ground state's by a strain of up to 2.8% and shifts of up to 0.05 Å. A start with parallel spins that is relaxed from there reaches no clearly lower form."]}}